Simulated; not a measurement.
{"formula": "C15H18O5", "space_group": "P2_1", "property": "refractive index and optical absorption", "method": {"name": "r²SCAN+rVV10 by independent particles, moved to HSE06's gap, without excitons, local fields, phonons or spin–orbit coupling", "program": "dft", "known_error": "In our tests on three crystals of molecules or rare-gas atoms the refractive index was 6 to 9% too high, partly because their relaxed cells are denser than the measured ones."}, "notes": ["Local fields, which are strong in a molecule or a molecular ion, would lower the index most along its bonds, and can halve the birefringence, though they hardly changed a carbonate's.", "The onsets rest on HSE06's gap, which is too narrow in such crystals, and leave out excitons, which lower a real edge and so take back much of that error, or reverse it. In our two tests, that gap lay 0.3 and 0.4 eV above the measured edge of absorption.", "Coordinates of k are in the reciprocal axes of the conventional cell.", "The remaining notes are on the crystal's structure and ground state.", "In a crystal of molecules, the gap in r²SCAN+rVV10 was typically 35 to 45% narrower than by G₀W₀ in our tests."], "structure": {"cell": {"a": 5.61, "b": 10.47, "c": 11.104, "beta": 89.84}, "sites": [["C", "2a", 0.0477, 0, 0.2024], ["C", "2a", 0.0564, 0.2488, 0.3642], ["C", "2a", 0.0473, 0.9621, 0.6962], ["C", "2a", 0.0801, 0.8549, 0.218], ["C", "2a", 0.0976, 0.3808, 0.3686], ["C", "2a", 0.1265, 0.6961, 0.7065], ["C", "2a", 0.15, 0.5542, 0.7156], ["C", "2a", 0.1853, 0.8266, 0.3411], ["C", "2a", 0.2452, 0.8028, 0.1211], ["C", "2a", 0.2346, 0.9143, 0.766], ["C", "2a", 0.2694, 0.7812, 0.7693], ["C", "2a", 0.3695, 0.2056, 0.5038], ["C", "2a", 0.3894, 0.9928, 0.8351], ["C", "2a", 0.4014, 0.3052, 0.0955], ["C", "2a", 0.4337, 0.4407, 0.098], ["H", "2a", 0.0193, 0.0646, 0.695], ["H", "2a", 0.0872, 0.1025, 0.0576], ["H", "2a", 0.0735, 0.8605, 0.4147], ["H", "2a", 0.1376, 0.5125, 0.6257], ["H", "2a", 0.1706, 0.8203, 0.0322], ["H", "2a", 0.1882, 0.2895, 0.8742], ["H", "2a", 0.2182, 0.0449, 0.2256], ["H", "2a", 0.2416, 0.4189, 0.4224], ["H", "2a", 0.2104, 0.7238, 0.3517], ["H", "2a", 0.2678, 0.7001, 0.1338], ["H", "2a", 0.3211, 0.5274, 0.7543], ["H", "2a", 0.2975, 0.2628, 0.5776], ["H", "2a", 0.3592, 0.8727, 0.3488], ["H", "2a", 0.3134, 0.4956, 0.042], ["H", "2a", 0.4193, 0.8488, 0.1272], ["H", "2a", 0.3603, 0.0953, 0.8335], ["H", "2a", 0.4493, 0.1193, 0.5408], ["H", "2a", 0.5048, 0.2591, 0.4538], ["O", "2a", 0.0086, 0.529, 0.9192], ["O", "2a", 0.1464, 0.2917, 0.7891], ["O", "2a", 0.1851, 0.1618, 0.4259], ["O", "2a", 0.2531, 0.2476, 0.035], ["O", "2a", 0.4516, 0.7308, 0.8356]], "relaxed_in": "r²SCAN+rVV10", "starting_structure": "a measured one from the Crystallography Open Database"}, "values": {"refractive_index_at_long_wavelengths": 1.75, "electronic_permittivity": 3.08, "refractive_index_at_589_nm": 1.82, "refractive_index_at_589_nm_by_polarisation": {"at 39° from c": 1.54, "along b": 1.8, "at 39° from a": 2.09}, "birefringence_at_long_wavelengths": 0.437, "birefringence_at_589_nm": 0.552, "abbe_number": 13, "onset_of_direct_absorption_at_1_per_μm_eV": 3.7, "onset_above_band_gap_eV": 0.02, "onset_of_direct_absorption_at_10_per_μm_eV": 3.7, "direct_absorption_at_589_nm_per_μm": 0, "efficiency_of_an_ideal_solar_cell_0.5_μm_thick_by_direct_absorption_percent": 0.6}, "ground_state": {"method": "r²SCAN+rVV10", "program": "dft", "energy_above_hull_meV_per_atom": 180, "magnetic_order": "none"}, "notes_on_the_results": {"notes": ["Every transition is moved up by 0.76 eV, which makes the least direct gap 3.70 eV, as in HSE06. The band gap in HSE06 is 3.67 eV, and without phonons nothing is absorbed between the two.", "The transition across r²SCAN+rVV10's least direct gap, at a point near k = (0.3, 0, −0.05), is weak: its Kane energy 2|p|²/m is 0.35 eV, as a mean over polarisations. The first transition at that point whose mean Kane energy is 1 eV or more lies 0.07 eV higher. But absorption is strong just above that gap, so the transition across the least direct gap doesn't describe the edge.", "The polarisations' onsets lie close together: their spread, from where one reaches 1 per μm to where all do, is 0.02 eV.", "Up to 11 eV, the mean ε₂, smoothed by 0.1 eV, has 6 peaks, of which the lowest in energy and the most prominent are 5.1 at 3.8 eV, 2.0 at 4.2 eV, 2.5 at 5.5 eV and 2.9 at 5.9 eV.", "The remaining notes are on the crystal's structure and ground state.", "Its volume ends 7% smaller than in the measured structure from which it began. The calculation leaves out thermal and zero-point expansion."]}, "run_times": {"this_property": ["HSE06 single point with band energies (76 atoms, 16 k-points, bands at 6 k-points): 44 s on 32 vCPUs (AMD EPYC).", "r²SCAN+rVV10 single point with independent-particle optics (76 atoms, 36 k-points, 18-point k-mesh for the optics, 277 bands, k·p interpolation between the k-points): 57 s on 16 vCPUs (AMD EPYC).", "r²SCAN+rVV10 single point with independent-particle optics (76 atoms, 36 k-points, 1 k-point for the optics, 102 empty bands): 78 s on 16 vCPUs (Intel Xeon).", "Together these used 59 vCPU-minutes."]}}